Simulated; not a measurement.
{"formula": "Rb3NaW2O8", "space_group": "P-3m1", "property": "dielectric response", "method": {"name": "r²SCAN perturbation theory, at 0 K", "program": "dft", "known_error": "In our tests against measurements, in r²SCAN, electronic permittivities under 5, in transition metals' compounds, were typically 10% off (4 crystals), and static ones under 20 were 4% off (85, mostly measured at room temperature)."}, "notes": ["The indices and the reflectance, at normal incidence, hold well below the gap and above the vibrations, and the polarisability is by Clausius and Mossotti's relation. A single permittivity is a mean over directions, and the single index and the reflectance follow from the mean electronic permittivity. The principal indices are listed lowest first, and the birefringence is their spread.", "Tensors have x along a and y in the plane of a and b, and a Born tensor is that of the atom at its site's listed position, with a row for each direction of the field. An element's sites are numbered in the structure's order.", "The listed frequencies are harmonic, at Γ and transverse, with each degenerate set given once. Stability away from Γ wasn't calculated.", "The values leave out spin–orbit coupling.", "The remaining notes are on the crystal's structure and ground state.", "In a wide-gap oxide of Ti, V, Nb, Ta, Mo or W, the gap in r²SCAN is typically 0 to 15% below the measured edge of absorption, by our tests."], "values": {"static_permittivity": 8.48, "electronic_permittivity": 2.6, "ionic_permittivity": 5.88, "refractive_index": 1.61, "principal_refractive_indices": [1.602, 1.602, 1.637], "birefringence": 0.035, "reflectance_below_the_gap": 0.055, "electronic_polarisability_Å3_per_formula_unit": 21.5, "static_permittivity_tensor": [[10.0, 0, 0], [0, 10.0, 0], [0, 0, 5.4]], "electronic_permittivity_tensor": [[2.57, 0, 0], [0, 2.57, 0], [0, 0, 2.68]], "born_charges_e": [{"site": "Rb1", "mean": 1.23, "tensor": [[1.31, 0, 0], [0, 1.31, 0], [0, 0, 1.08]]}, {"site": "Rb2", "mean": 1.24, "tensor": [[1.16, 0, 0], [0, 1.16, 0], [0, 0, 1.41]]}, {"site": "Na", "mean": 1.39, "tensor": [[1.39, 0, 0], [0, 1.39, 0], [0, 0, 1.38]]}, {"site": "W", "mean": 3.2, "tensor": [[3.07, 0, 0], [0, 3.07, 0], [0, 0, 3.45]]}, {"site": "O1", "mean": -1.41, "tensor": [[-0.75, 0, 0], [0, -0.75, 0], [0, 0, -2.74]]}, {"site": "O2", "mean": -1.45, "tensor": [[-1.94, 0.57, -0.46], [0.57, -1.28, 0.26], [-0.48, 0.27, -1.12]]}], "infrared_active_frequencies_cm-1": [32, 81, 83, 92, 124, 176, 176, 290, 327, 331, 834, 864, 948], "permittivity_that_each_adds": [2.86, 0.5, 0.21, 0.77, 0.26, 0.4, 0.19, 0.18, 0.06, 0.13, 0.21, 0.11, 0.0], "other_optical_frequencies_cm-1": [44, 69, 88, 90, 91, 103, 126, 307, 330, 344, 824, 875, 946], "highest_polar_longitudinal_frequency_cm-1": 953}, "structure": {"cell": {"a": 6.148, "c": 7.902}, "sites": [["Rb", "1a", 0, 0, 0], ["Rb", "2d", "1/3", "2/3", 0.3422], ["Na", "1b", 0, 0, 0.5], ["W", "2d", "1/3", "2/3", 0.7778], ["O", "2d", "1/3", "2/3", 0.0018], ["O", "6i", 0.1771, 0.8229, 0.6958]], "relaxed_in": "r²SCAN", "starting_structure": "a calculated one from the Materials Project"}, "ground_state": {"method": "r²SCAN", "program": "dft", "energy_above_hull_meV_per_atom": 1, "magnetic_order": "none"}, "notes_on_the_results": {"notes": ["Of the 5.88 that the ions add to the mean permittivity, 2.86 comes from the vibration at 32 cm⁻¹ (kinetic energy 50% Rb and 46% O), 0.77 from that at 92 cm⁻¹ (45% O, 40% Rb and 14% W) and 0.50 from that at 81 cm⁻¹ (75% Rb and 19% O). The polar vibrations' mean frequency, weighted by what each adds and taken over inverse squares, is 45 cm⁻¹.", "The lowest optical vibration's kinetic energy is 50% Rb and 46% O, and the highest one's 100% O.", "The structure's symmetry forbids piezoelectricity."]}, "run_times": {"this_property": ["r²SCAN DFPT Γ-point phonons, permittivity and Born charges with their ground state (14 atoms, 36 k-points, further k-points of its own for the field's response): 21 s on 16 vCPUs (AMD EPYC)."]}}